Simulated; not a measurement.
{"formula": "Pd6Au5S", "space_group": "Immm", "property": "optical response and colour of a metal", "method": {"name": "r²SCAN", "program": "dft", "known_error": "In our tests on 21 metals, its reflectance near 633 nm missed the measured one by 4 percentage points in the median, but by 19 to 28 in copper, TiN and AuAl₂, and in an earlier test by 38 in VN."}, "notes": ["The spectrum is that of independent particles, without local fields or spin–orbit coupling. The free electrons' damping isn't calculated, but taken as 0.1 eV. The transitions between bands are smeared by 0.1 eV, and their lifetimes, which would smooth peaks and dips, are left out.", "A reflectance is a flat surface's at normal incidence, and the colour is that of its mirror reflection in daylight. They and ε are means over polarisations. The film is free-standing and has that mean ε, and the sunlight is AM1.5G. The sphere is far smaller than the wavelength, and a value for a range is a mean over photon energy.", "r²SCAN puts the filled d bands of Au too high, so any transitions from them begin too low, in a true metal by some tenths of an eV.", "The lowest plasmon is taken as the first energy at which ε₁ rises through zero with an ε₂ under 2, or under 5 if that zero is sharp."], "structure": {"cell": {"a": 4.396, "b": 6.986, "c": 12.543}, "sites": [["Pd", "4g", 0, 0.2985, 0], ["Pd", "8l", 0, 0.2137, 0.3516], ["Au", "2b", 0, 0.5, 0.5], ["Au", "4i", 0, 0, 0.1515], ["Au", "4j", 0.5, 0, 0.2946], ["S", "2c", 0.5, 0.5, 0]], "relaxed_in": "r²SCAN", "starting_structure": "a guess, made by putting other elements into a known structure and scaling its cell"}, "values": {"unscreened_plasma_energy_of_free_electrons_eV": 3.52, "least_unscreened_plasma_energy_over_polarisations_eV": 2.97, "polarisation_of_plasmon_and_onset": "along a", "lowest_plasmon_eV": null, "interband_onset_eV": null, "reflectance_percent": {"450 nm": 52, "550 nm": 57, "633 nm": 61, "650 nm": 61}, "permittivity_at_633_nm": {"ε1": -6.4, "ε2": 21}, "interband_ε2": {"0.5 eV": 69, "0.75 eV": 57, "1 eV": 42, "1.25 eV": 35, "1.5 eV": 32, "2 eV": 20, "3 eV": 11, "5 eV": 5.9}, "plasmonic_quality_−ε1/ε2_at_633_nm": 0.31, "colour_CIELAB": {"L*": 80, "a*": 1, "b*": 6, "C*": 6}, "sunlight_absorbed_by_an_opaque_piece_percent": 39, "daylight_through_a_10_nm_film_percent": 26, "width_of_hyperbolic_range_eV": 0.0, "absorption_of_a_small_sphere_in_water_um2_per_um3": {"400 to 700 nm": 18, "700 to 1350 nm": 4.4}, "mean_interband_ε2_from_800_to_2500_nm": 46}, "ground_state": {"method": "r²SCAN", "program": "dft", "energy_above_hull_meV_per_atom": 56, "magnetic_order": "none"}, "notes_on_the_results": {"notes": ["The free electrons' plasma energy is 3.52 eV (4.1 along a, 3.4 along b and 3.0 along c). The plasmon is given for light polarised along a, where the crystal conducts best. That polarisation's ε₁ first rises through zero at 6.03 eV, but with an ε₂ of 4.4 that is too damped to count as a plasmon. With such a loss a zero counts only if its width is under a fifth of its energy, and this one's width is 3.63 eV. That polarisation has no plasmon up to 24 eV.", "For light polarised along a, the ε₂ of the transitions between bands is already over 1 at 0.3 eV, the lowest energy that is looked at, so no onset is given.", "At 633 nm, depending on the polarisation, it reflects 60% along a, 63% along b and 60% along c, a contrast of 3 points.", "The absorption of a small sphere of it in water has no strong, clear peak between 0.5 and 5 eV, but rises to 75 μm² per μm³ by 5 eV. The sphere's plasmon needs ε₁ near −3.5 and a small ε₂.", "From 5.75 eV to 8 eV, the highest that is looked at, ε₁ is negative for one polarisation and positive for another, and that is the widest of several such stretches. But to count as hyperbolic it has to be larger in size than ε₂ in both, and no such range is 0.05 eV wide. Within that stretch it comes nearest at 6.68 eV, where ε is 0.10 + 4.2i along a, 0.41 + 5.0i along b and −0.39 + 4.7i along c."]}, "run_times": {"this_property": ["r²SCAN single point with independent-particle optics (12 atoms, 320 k-points, 160-point k-mesh for the optics, 194 bands, k·p interpolation between the k-points): 6.0 min on 4 vCPUs (Intel Xeon)."]}}